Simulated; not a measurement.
{"formula": "C7H7BBr2O4", "space_group": "P-1", "property": "electric field gradients and quadrupole couplings", "method": {"name": "r²SCAN+rVV10", "program": "dft", "known_error": "In our tests on 74 crystals, 83 quadrupole couplings of various elements lay typically 10% from the measured ones, and within 25% four times in five, though small ones can be far off."}, "notes": ["The gradients are for atoms at rest. Vzz is the tensor's principal value of largest size. A coupling is the size of eQVzz/h, for the isotope's tabulated quadrupole moment Q (Stone, IAEA, INDC(NDS)-0833, 2021). A site's number counts its element's sites in the structure's order.", "Our tests had no ²H. Where water or a CH₃, NH₃ or NH₄ group turns, a measured coupling is an average, and can be far smaller.", "The remaining notes are on the crystal's structure and ground state.", "In a crystal of molecules, the gap in r²SCAN+rVV10 was typically 35 to 45% narrower than by G₀W₀ in our tests."], "caution": "Some of these results are doubtful; see the notes after them.", "values": {"sites": {"C1": {"Vzz_1e21_V_per_m2": 2.48, "asymmetry": 0.34}, "C2": {"Vzz_1e21_V_per_m2": 4.05, "asymmetry": 0.52}, "C3": {"Vzz_1e21_V_per_m2": -3.69, "asymmetry": 0.28}, "C4": {"Vzz_1e21_V_per_m2": 1.75, "asymmetry": 0.13}, "C5": {"Vzz_1e21_V_per_m2": 5.36, "asymmetry": 0.29}, "C6": {"Vzz_1e21_V_per_m2": 2.56, "asymmetry": 0.53}, "C7": {"Vzz_1e21_V_per_m2": -3.51, "asymmetry": 0.3}, "H1": {"Vzz_1e21_V_per_m2": 2.85, "asymmetry": 0.07, "isotope": "2H", "quadrupole_coupling_size_MHz": 0.197, "highest_NQR_line_MHz": 0.151}, "H2": {"Vzz_1e21_V_per_m2": 2.49, "asymmetry": 0.09, "isotope": "2H", "quadrupole_coupling_size_MHz": 0.172, "highest_NQR_line_MHz": 0.133}, "H3": {"Vzz_1e21_V_per_m2": 3.07, "asymmetry": 0.1, "isotope": "2H", "quadrupole_coupling_size_MHz": 0.212, "highest_NQR_line_MHz": 0.164}, "H4": {"Vzz_1e21_V_per_m2": 2.49, "asymmetry": 0.04, "isotope": "2H", "quadrupole_coupling_size_MHz": 0.172, "highest_NQR_line_MHz": 0.131}, "H5": {"Vzz_1e21_V_per_m2": 2.6, "asymmetry": 0.08, "isotope": "2H", "quadrupole_coupling_size_MHz": 0.18, "highest_NQR_line_MHz": 0.139}, "H6": {"Vzz_1e21_V_per_m2": 3.5, "asymmetry": 0.1, "isotope": "2H", "quadrupole_coupling_size_MHz": 0.242, "highest_NQR_line_MHz": 0.187}, "H7": {"Vzz_1e21_V_per_m2": 3.38, "asymmetry": 0.1, "isotope": "2H", "quadrupole_coupling_size_MHz": 0.234, "highest_NQR_line_MHz": 0.181}, "B": {"Vzz_1e21_V_per_m2": 3.11, "asymmetry": 0.21, "isotope": "11B", "quadrupole_coupling_size_MHz": 3.06, "highest_NQR_line_MHz": 1.54}, "O1": {"Vzz_1e21_V_per_m2": 8.66, "asymmetry": 0.52, "isotope": "17O", "quadrupole_coupling_size_MHz": 5.36, "highest_NQR_line_MHz": 1.53}, "O2": {"Vzz_1e21_V_per_m2": -15.9, "asymmetry": 0.21, "isotope": "17O", "quadrupole_coupling_size_MHz": 9.86, "highest_NQR_line_MHz": 2.93}, "O3": {"Vzz_1e21_V_per_m2": 9.81, "asymmetry": 0.35, "isotope": "17O", "quadrupole_coupling_size_MHz": 6.08, "highest_NQR_line_MHz": 1.78}, "O4": {"Vzz_1e21_V_per_m2": -12.6, "asymmetry": 0.86, "isotope": "17O", "quadrupole_coupling_size_MHz": 7.82, "highest_NQR_line_MHz": 2.12}, "Br1": {"Vzz_1e21_V_per_m2": 74.6, "asymmetry": 0.16, "Vzz_axis": "towards a neighbouring C", "isotope": "79Br", "quadrupole_coupling_size_MHz": 557, "highest_NQR_line_MHz": 280}, "Br2": {"Vzz_1e21_V_per_m2": 76.8, "asymmetry": 0.12, "Vzz_axis": "towards a neighbouring C", "isotope": "79Br", "quadrupole_coupling_size_MHz": 574, "highest_NQR_line_MHz": 287}}}, "structure": {"cell": {"a": 6.861, "b": 8.291, "c": 9.45, "alpha": 88.23, "beta": 79.36, "gamma": 71}, "sites": [["C", "2i", 0.1716, 0.2711, 0.0658], ["C", "2i", 0.1728, 0.1981, 0.2], ["C", "2i", 0.2164, 0.1675, 0.9427], ["C", "2i", 0.2213, 0.0193, 0.2085], ["C", "2i", 0.2367, 0.946, 0.3496], ["C", "2i", 0.2595, 0.9922, 0.9485], ["C", "2i", 0.2617, 0.9202, 0.0826], ["H", "2i", 0.1372, 0.4077, 0.0559], ["H", "2i", 0.1861, 0.685, 0.613], ["H", "2i", 0.1917, 0.4791, 0.4485], ["H", "2i", 0.2577, 0.809, 0.3592], ["H", "2i", 0.2908, 0.9141, 0.8517], ["H", "2i", 0.3127, 0.8841, 0.5905], ["H", "2i", 0.4826, 0.7238, 0.6409], ["B", "2i", 0.1111, 0.3178, 0.3405], ["O", "2i", 0.0887, 0.6309, 0.5822], ["O", "2i", 0.2284, 0.0327, 0.4549], ["O", "2i", 0.2514, 0.3908, 0.3702], ["O", "2i", 0.3317, 0.7851, 0.6521], ["Br", "2i", 0.2216, 0.2668, 0.7596], ["Br", "2i", 0.3322, 0.6794, 0.0864]], "relaxed_in": "r²SCAN+rVV10", "starting_structure": "a measured one from the Crystallography Open Database"}, "ground_state": {"method": "r²SCAN+rVV10", "program": "dft", "energy_above_hull_meV_per_atom": 251, "magnetic_order": "none"}, "notes_on_the_results": {"notes": ["By Löwdin's projections, Br1's p orbital along the axis of Vzz holds 1.19 electrons, and the two across it 1.93 each on average; Br2's p orbital along the axis of Vzz holds 1.19 electrons, and the two across it 1.93 each on average. These counts move charge from anions to cations, so they compare only between sites with like neighbours, and to about 0.03 electron. In our tests such counts followed large changes of a gradient, but not always those of about 10%.", "Where the asymmetry is near 1, Vzz's sign and axis say little.", "The remaining notes are on the crystal's structure and ground state.", "Its volume ends 6% smaller than in the measured structure from which it began. The calculation leaves out thermal and zero-point expansion."]}, "run_times": {"this_property": ["r²SCAN+rVV10 single point with electric field gradients (42 atoms, 90 k-points): 22 s on 16 vCPUs (AMD EPYC).", "r²SCAN+rVV10 single point (42 atoms, 90 k-points): 33 s on 16 vCPUs (AMD EPYC).", "Together these used 15 vCPU-minutes."]}}